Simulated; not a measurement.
{"formula": "WFeCo2", "space_group": "Fm-3m", "property": "Bader charges", "method": {"name": "r²SCAN, with Bader's analysis of the density", "program": "our DFT code", "known_error": "In our tests on over 100 crystals, our DFT code's and VASP's mean charges of an element differed by 0.01 e in the median, and by about 0.3 e at most, in perchlorates, where our DFT code's match a calculation with all the electrons."}, "notes": ["A Bader charge is not an oxidation state: in a salt it's usually smaller, and in an alloy it also counts how the atoms share the space.", "Our own script averages the atoms' charges, and gives any maximum of the density on a bond between two like atoms of a non-metal or metalloid to those atoms.", "Electrons between the atoms, as in an electride, count as an atom's unless the density has a maximum there.", "The values leave out spin–orbit coupling.", "The remaining notes are on the crystal's structure and ground state.", "r²SCAN puts the magnetic metals Cr, Fe and Co too low in energy beside many of their compounds, so one that has been made can seem unstable, most of all where that element is among its competing phases.", "r²SCAN can give a metal moments that are too large, or that the real one lacks, and can choose the wrong order."], "caution": "The crystal's structure or ground state is in some doubt; see the notes after the results.", "values": {"mean_charges_e": {"W": 0.41, "Fe": 0.3, "Co": -0.36}, "mean_basin_volumes_Å3": {"W": 15.1, "Fe": 10.9, "Co": 11.9}}, "structure": {"cell": {"a": 5.839}, "sites": [["W", "4a", 0, 0, 0], ["Fe", "4b", 0.5, 0.5, 0.5], ["Co", "8c", 0.25, 0.25, 0.25]], "relaxed_in": "r²SCAN", "starting_structure": "a calculated one from the Alexandria database"}, "ground_state": {"method": "r²SCAN", "program": "our DFT code", "energy_above_hull_meV_per_atom": 202, "magnetic_order": "ferromagnetic"}, "notes_on_the_results": {"notes": ["The remaining notes are on the crystal's structure and ground state.", "The crystal's relaxation moved far from the starting structure.", "The crystal's relaxation began in space group I4/mmm with 4 atoms in the primitive cell, and ended within 0.03 Å of the higher symmetry of space group Fm-3m."]}, "run_times": {"this_property": ["Our DFT code, r²SCAN single point with Bader charges (4 atoms, 16×16×16 k-mesh, spin-polarised): 2.6 min on 4 vCPUs (Intel Xeon)."]}}